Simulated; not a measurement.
{"formula": "Fe3GaGe2", "space_group": "P6/mmm", "property": "surface energy and work function", "of": {"face": "(1 0 -1 0)", "terminations": ["FeGa, with Ge at 1.44 Å beneath it as cut", "Ge, with 2 Fe at 0.72 Å beneath it as cut"]}, "method": {"name": "r²SCAN on a slab", "program": "dft", "known_error": "In our r²SCAN tests on four faces of Fe and Ni, work functions were 0.25 to 1.0 eV too low, and Fe's mean surface energy matched measurement; other magnets' are untested."}, "notes": ["The slab was started in the crystal's magnetic order, and no other was tried at the face.", "The surface stress is rough: in our test on one face of a metal, it went from 0.8 to 1.9 N/m with the mesh and the thickness.", "The moments are sizes, for each element's outermost atoms, however deep those lie. Each is within a sphere whose radius is about 0.4 of its atom's shortest bond, so a change in that bond at the face changes the value by that alone.", "The cut breaks 9.9 Fe–Fe (2.49 Å), 9.9 Fe–Ga (2.49 Å) and 9.9 Fe–Ge (2.48 Å) bonds per nm², for the two new faces together.", "The slab's two sides differ, so its energy and stress are their means, and any pair of numbers is in the order of the terminations.", "The slab is bare and stoichiometric. A learned potential (PET-OMat) chose its cut and starting positions, from which r²SCAN relaxed it, with its middle held. A reconstruction may have been missed, and no other thickness was tried.", "The remaining notes are on the crystal's structure and ground state.", "r²SCAN puts the magnetic metals Cr, Fe and Co too low in energy beside many of their compounds, so one that has been made can seem unstable, most of all where that element is among its competing phases.", "r²SCAN can give a metal moments that are too large, or that the real one lacks, and can choose the wrong order."], "structure": {"cell": {"a": 4.986, "c": 4.05}, "sites": [["Fe", "3f", 0.5, 0, 0], ["Ga", "1a", 0, 0, 0], ["Ge", "2d", "1/3", "2/3", 0.5]], "relaxed_in": "r²SCAN", "starting_structure": "a calculated one, made by putting other elements into a structure from the Materials Project or the Crystallography Open Database and relaxing it with the learned potential PET-OMat", "slab": {"atoms": 36, "thickness_A": 13.0, "surface_cell": {"a": 4.99, "b": 8.1, "gamma": 90.0}}}, "values": {"mean_surface_energy_J_per_m2": 1.57, "work_function_eV": [4.48, 4.48], "mean_tensile_surface_stress_averaged_over_directions_N_per_m": 0.1, "outer_atoms_move_out_from_slab_middle_A": [{"Fe": -0.08, "Ga": 0.08}, {"Ge": -0.2}], "moment_within_spheres_of_topmost_atoms_μB": [{"Fe": 2.58}, {"Fe": 2.44}], "their_moment_within_spheres_in_the_crystal_μB": [{"Fe": 2.24}, {"Fe": 2.24}]}, "ground_state": {"method": "r²SCAN", "program": "dft", "energy_above_hull_meV_per_atom": 1, "magnetic_order": "antiferromagnetic"}, "notes_on_the_results": {"notes": ["Another cut of this face gives 1.63 J/m²."]}, "run_times": {"this_property": ["The learned potential PET-OMat, first guess at the structure, which DFT may not use (12 atoms): 10 s on 4 vCPUs (AMD EPYC).", "The learned potential PET-OMat, screening and relaxations of candidate slabs, 3 runs (at most 96 atoms): from 42 s (1 face) to 2.3 min (12 faces) on 16 vCPUs, summing to 4.5 min.", "r²SCAN relaxation in a fixed cell (24 atoms, 64 k-points, spin-polarised, cell with vacuum, 4 steps): 5 s on one H100 GPU.", "r²SCAN relaxation in a fixed cell, 2 runs (40 k-points, spin-polarised, cell with vacuum): 88 s (36 atoms, 5 steps) and 2.3 min (48 atoms, 4 steps) on 16 vCPUs (AMD EPYC).", "r²SCAN single point, 3 runs (spin-polarised): from 19 s (12 atoms, 1,089 k-points) to 2.8 min (12 atoms, 1,232 k-points) on 4 vCPUs, summing to 5.0 min.", "r²SCAN single point, 2 runs (77 k-points, spin-polarised, cell with vacuum): 92 s (36 atoms) and 3.0 min (48 atoms) on 16 vCPUs (AMD EPYC).", "r²SCAN single point (24 atoms, 693 k-points, spin-polarised): 4 s on one H100 GPU.", "r²SCAN relaxation in a fixed cell, 3 runs (spin-polarised, cell with vacuum): from 1.9 min (36 atoms, 40 k-points, 5 steps) to 5.3 min (48 atoms, 32 k-points, 4 steps) on 16 vCPUs (Intel Xeon), summing to 11 min.", "r²SCAN single point, 4 runs (spin-polarised): from 27 s (12 atoms, 1,210 k-points) to 3.2 min (36 atoms, 77 k-points, cell with vacuum) on 16 vCPUs, summing to 10 min.", "Together these used 9.5 vCPU-hours and 9 s of an H100.", "These runs were for 6 cuts of its faces together."]}}